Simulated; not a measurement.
{"formula": "BaGdAgTe2Se", "space_group": "Cmcm", "property": "refractive index and optical absorption", "method": {"name": "r²SCAN+rVV10 by independent particles, moved to HSE06's gap, without excitons, local fields, phonons or spin–orbit coupling", "program": "dft", "known_error": "We have no test on magnets, and in our tests on 54 other crystals with direct gaps over 1.2 eV, it missed the refractive index measured below the gap by 3% on average."}, "notes": ["In a magnet one shift for all transitions is crude, and those within an ion's own shell, which colour many such crystals, are missing. If p, d or f levels of Te form a band edge, spin–orbit coupling mixes them, which can brighten a weak or forbidden transition, though not one that parity forbids, and can shrink the spread between polarisations. r²SCAN+rVV10 misplaces the f levels of Gd, so the transitions from or to them are unreliable.", "The onsets share the error of HSE06's gap. In our tests on 80 compounds of Cu or Ag, HSE06 missed the measured gap by 0.35 eV on average, and was usually too narrow.", "The remaining notes are on the crystal's structure and ground state.", "Without spin–orbit coupling, a narrow gap in r²SCAN+rVV10 of a compound of Sb, Te, Hg or Tl can be too wide as well as too narrow.", "With spin–orbit coupling a gap in r²SCAN+rVV10 is usually too narrow, so it needn't be nearer the real one than the gap without.", "r²SCAN+rVV10 can choose the wrong magnetic order, or give one to a crystal that really has none."], "caution": "Some of these results are doubtful; see the notes after them.", "values": {"refractive_index_at_long_wavelengths": 2.77, "electronic_permittivity": 7.7, "refractive_index_at_589_nm": 3.1, "refractive_index_at_589_nm_by_polarisation": {"along a": 3.07, "along b": 3.14, "along c": 3.09}, "birefringence_at_long_wavelengths": 0.068, "birefringence_at_589_nm": 0.072, "abbe_number": null, "onset_of_direct_absorption_at_1_per_μm_eV": 1.86, "onset_above_band_gap_eV": 0.36, "onset_of_direct_absorption_at_10_per_μm_eV": 2.68, "direct_absorption_at_589_nm_per_μm": 2.7, "efficiency_of_an_ideal_solar_cell_0.5_μm_thick_by_direct_absorption_percent": 19.1}, "structure": {"cell": {"a": 4.47, "b": 14.803, "c": 10.985}, "sites": [["Ag", "4c", 0, 0.4738, 0.25], ["Ba", "4c", 0, 0.7372, 0.25], ["Gd", "4a", 0, 0, 0], ["Te", "8f", 0, 0.3575, 0.0526], ["Se", "4c", 0, 0.0735, 0.25]], "relaxed_in": "r²SCAN+rVV10", "starting_structure": "a calculated one from the Open Quantum Materials Database"}, "ground_state": {"method": "r²SCAN+rVV10", "program": "dft", "energy_above_hull_meV_per_atom": 1, "magnetic_order": "antiferromagnetic", "kind_of_order_is_decided_in_this_method": false}, "notes_on_the_results": {"notes": ["Every transition is moved up by 0.33 eV, which makes the least direct gap 1.49 eV, as in HSE06. That is also its band gap.", "The transition across r²SCAN+rVV10's least direct gap is forbidden or nearly so: its Kane energy 2|p|²/m is under 0.01 eV. The first transition at that point whose mean Kane energy is 1 eV or more lies 1.09 eV higher.", "Direct absorption that is under 1 per μm, but can still matter in a thick piece, begins at the least direct gap of 1.49 eV.", "Some polarisation reaches 1 per μm at 1.82 eV, and at 2.32 eV all of them do, a spread of 0.50 eV. By axis, it is first reached at 1.82 eV along a, 1.96 eV along b and 2.32 eV along c.", "Up to 8 eV, the mean ε₂, smoothed by 0.1 eV, has peaks of 9.1 at 3.5 eV and 11 at 4.4 eV.", "Light of 589 nm lies above the direct gap, so the index there is the real part of a complex one, which we haven't tested and which can change fast with the wavelength. The mean index rises by 0.2591 from 656 to 486 nm, for an Abbe number of 8.1, which doesn't count, since the crystal absorbs at or near those wavelengths.", "Sunlight (AM1.5G) offers 29.2 mA/cm² above the band gap of 1.49 eV, of which a film 500 nm thick on a mirror, with no reflection at its front, absorbs 17.6. With only the radiative loss of a perfect absorber with that gap, a film's efficiency would be 19.1%.", "Spin–orbit coupling, which is left out, narrows the band gap by an estimated 0.17 eV, and may move the onsets by as much. The absorption at 589 nm could then be much stronger.", "The remaining notes are on the crystal's structure and ground state.", "The magnetic order is undecided, since the lowest states are too close to rank with confidence.", "The gap depends on the order: in r²SCAN+rVV10 and on the same k-points, another state, with a net moment of 7.0 μB per formula unit, has a gap that is 0.22 eV narrower.", "The ground state's band edges weren't searched for again with spin–orbit coupling, so its gap with that may be too wide."]}, "run_times": {"this_property": ["HSE06 single point with band energies (24 atoms, 12 k-points, bands at 3 k-points, spin-polarised): 95 s on 32 vCPUs (Intel Xeon).", "PBEsol+U single point (24 atoms, 4 k-points, spin-polarised): 17 s on 4 vCPUs (Intel Xeon).", "HSE06 single point (24 atoms, 12 k-points, spin-polarised): 70 s on 32 vCPUs (Intel Xeon).", "r²SCAN+rVV10 single point with independent-particle optics (24 atoms, 90 k-points, 45-point k-mesh for the optics, 385 bands, k·p interpolation between the k-points, spin-polarised): 5.9 min on 16 vCPUs (Intel Xeon).", "r²SCAN+rVV10 single point with independent-particle optics (24 atoms, 90 k-points, 1 k-point for the optics, 106 empty bands, spin-polarised): 4.2 min on 16 vCPUs (Intel Xeon).", "Together these used 4.2 vCPU-hours."]}}